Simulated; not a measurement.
{"formula": "C8H14CuN4O6", "space_group": "P2_1", "property": "orbital make-up of the electronic states", "method": {"name": "r²SCAN+rVV10, with Löwdin's projections of the states", "program": "our DFT code", "known_error": "In our tests on 61 crystals, our DFT code and VASP agreed within 0.05 eV on a centre and 1 point on a share nine times in ten, but another choice of orbitals often changes a share by 10 to 60% of itself, and typically moves a centre by 0.1 eV, or by 0.3 for an early metal's d and 0.7 for a metal's p."}, "notes": ["Our DFT code projects the states on free atoms' orbitals, made orthogonal by Löwdin's method, and our own script averages over energy, so counts and shares are approximate.", "A shell's centre is the mean energy of the middle 80% of its filled states, over all its element's atoms, and its marks are the means around their 10% and 90% points. Its count includes its share of the bonds, so a formally empty shell has one too.", "What a shell has below the lowest energy that is counted, as in the 2s bands of N, O and F, is left out, so its count can be short.", "Energies are from the valence-band top, and states are counted down to −12 eV. A shell may have gaps between its marks, so its centre is a mean and needn't be a level. Weight in a distant band can pull a mark far out, and the centre too.", "The shares of the highest filled and the lowest empty state are means over any states that are degenerate with them. Those within 0.3 eV can differ, since a flatter band nearby can outweigh that state.", "The rest of the states lies in shells that aren't named, such as most elements' outer s, or in no orbital, as between the atoms. Most metals' empty p shells aren't projected on, so their neighbours' counts and shares take in part of that weight.", "The remaining notes are on the crystal's structure and ground state.", "r²SCAN binds monovalent Cu in oxides too weakly against divalent Cu and the metal, by about 0.1 eV for each Cu atom in our test against measurement. So it makes Cu₂O unstable against CuO and Cu, though the real one is stable.", "Without a U, the gap in r²SCAN+rVV10 of a compound with moments on an open d shell can be several times too narrow.", "r²SCAN+rVV10 can choose the wrong magnetic order, or give one to a crystal that really has none."], "caution": "The crystal's structure or ground state is in some doubt; see the notes after the results.", "structure": {"cell": {"a": 4.94, "b": 18.733, "c": 6.021, "beta": 98.44}, "sites": [["Cu", "2a", 0.1844, 0.0039, 0.2435], ["C", "2a", 0.0317, 0.872, 0.0622], ["C", "2a", 0.079, 0.6184, 0.1214], ["C", "2a", 0.0669, 0.1276, 0.4948], ["C", "2a", 0.1532, 0.1351, 0.7492], ["C", "2a", 0.2013, 0.9056, 0.8975], ["C", "2a", 0.3146, 0.1424, 0.3761], ["C", "2a", 0.3368, 0.8516, 0.7636], ["C", "2a", 0.4862, 0.8866, 0.5899], ["O", "2a", 0.0237, 0.4146, 0.7818], ["O", "2a", 0.0559, 0.3104, 0.9597], ["O", "2a", 0.1629, 0.5559, 0.1126], ["O", "2a", 0.3872, 0.0926, 0.2498], ["O", "2a", 0.4379, 0.1997, 0.4035], ["O", "2a", 0.4808, 0.9525, 0.5593], ["N", "2a", 0.0489, 0.5563, 0.5701], ["N", "2a", 0.1851, 0.6725, 0.0188], ["N", "2a", 0.3773, 0.3422, 0.526], ["N", "2a", 0.39, 0.9573, 0.0236], ["H", "2a", 0.0867, 0.6685, 0.5599], ["H", "2a", 0.0905, 0.5297, 0.4307], ["H", "2a", 0.1098, 0.7231, 1.0225], ["H", "2a", 0.0548, 0.9374, 0.7835], ["H", "2a", 0.2359, 0.5628, 0.6661], ["H", "2a", 0.1814, 0.8154, 0.6782], ["H", "2a", 0.2306, 0.1891, 0.7836], ["H", "2a", 0.2487, 0.363, 0.627], ["H", "2a", 0.34, 0.6623, 0.9299], ["H", "2a", 0.3184, 0.0974, 0.8045], ["H", "2a", 0.3763, 0.2888, 0.4933], ["H", "2a", 0.4708, 0.9905, 0.9159], ["H", "2a", 0.4458, 0.4319, 0.8877], ["H", "2a", 0.4819, 0.8183, 0.8731]], "relaxed_in": "r²SCAN+rVV10", "starting_structure": "a measured one from the Crystallography Open Database"}, "values": {"filled_shells": {"Cu 3d": {"electrons_per_atom": 9.3, "centre_eV": -2.08, "lower_mark_eV": -4.5, "upper_mark_eV": -0.7}, "C 2p": {"electrons_per_atom": 2.2, "centre_eV": -5.94, "lower_mark_eV": -8.7, "upper_mark_eV": -2.9}, "O 2p": {"electrons_per_atom": 4.7, "centre_eV": -3.85, "lower_mark_eV": -7.8, "upper_mark_eV": -1.2}, "N 2p": {"electrons_per_atom": 4.0, "centre_eV": -5.83, "lower_mark_eV": -9.4, "upper_mark_eV": -1.6}, "H 1s": {"electrons_per_atom": 0.5, "centre_eV": -6.57, "lower_mark_eV": -9.5, "upper_mark_eV": -3.5}}, "shares_within_0.3_eV_of_the_valence_band_top_percent": {"O 2p": 33, "Cu 3d": 32, "N 2p": 25, "C 2p": 2, "H 1s": 1, "the rest": 6}, "shares_within_0.3_eV_of_the_conduction_band_bottom_percent": {"Cu 3d": 60, "O 2p": 16, "N 2p": 15, "C 2p": 2, "H 1s": 1, "the rest": 6}, "shares_of_the_highest_filled_state_percent": {"O 2p": 32, "Cu 3d": 31, "N 2p": 27, "C 2p": 2, "H 1s": 1, "the rest": 6}, "shares_of_the_lowest_empty_state_percent": {"Cu 3d": 60, "O 2p": 16, "N 2p": 14, "C 2p": 2, "H 1s": 1, "the rest": 7}, "other_spins_edge_below_the_valence_band_top_eV": 0.43, "other_spins_edge_above_the_conduction_band_bottom_eV": 2.1, "top_and_bottom_have_opposite_spins": true}, "ground_state": {"method": "r²SCAN+rVV10", "program": "our DFT code", "energy_above_hull_meV_per_atom": 117, "magnetic_order": "ferromagnetic", "kind_of_order_is_decided_in_this_method": false}, "notes_on_the_results": {"notes": ["The remaining notes are on the crystal's structure and ground state.", "Its volume ends 5% smaller than in the measured structure from which it began. The calculation leaves out thermal and zero-point expansion.", "The magnetic order is undecided, since the lowest states are too close to rank with confidence."]}, "run_times": {"this_property": ["Our DFT code, r²SCAN+rVV10 single point with density of states (66 atoms, 75 k-points, 360-point k-mesh for the density of states, spin-polarised): 9.8 min on 16 vCPUs (AMD EPYC)."]}}